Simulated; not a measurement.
{"property": "capture of carriers at a defect's level", "host": "wurtzite AlN", "formula": "AlN", "space_group": "P6_3mc", "defect": "C on a site of N next to a vacancy of N", "symbol": "C_N–v_N", "level": "(+1/0)", "series": ["Capture at the levels of C_N–v_N in wurtzite AlN", "Capture at the (+1/0) level of C_N in wurtzite AlN, alone and with a neighbouring defect", "Capture at the (+1/0) level of v_N in wurtzite AlN, alone and with a neighbouring defect"], "method": "Every value is calculated by DFT, and not measured, in our plane-wave PAW DFT code. Each is under its method's name: the screened hybrid HSE06; DD-r²SCAN, which is r²SCAN with a share of 1/ε∞ = 0.236 of unscreened exact exchange; the middle-range hybrid HISS; or plain r²SCAN, whose gap is too narrow. The cell has 160 sites, on r²SCAN's lattice, with one mean-value k-point and smooth cutoffs centred on 480 eV (HSE06 and HISS) and 510 eV (DD-r²SCAN and r²SCAN). Each charge's start came from a search of many sites, shapes and spins in r²SCAN and HSE06, on an earlier build. HSE06 relaxed those starts. To find two states that a downhill path joins, one charge's structure is then given the other charge and relaxed. Each method relaxed both states at those spins, and followed each along the line through the minima, with closed shells kept unpolarised. Lower electronic states were searched for at both minima's structures, and not at the other points. The points take a looser SCF tolerance than the default, which moved a test's energy by under 0.2 meV. Where the carrier leaves its orbital on the defect, the difference of the two curves is extended as a straight line. Levels have Kumagai and Oba's correction (Phys. Rev. B 89, 195205), and count from that method's own band edges. The ions beyond the cell are added, as a second vibration that a point charge displaces, to the relaxation energies, Huang–Rhys factors, light, barriers and cross-sections. Cross-sections follow Alkauskas, Yan and Van de Walle (Phys. Rev. B 90, 075202), on each method's anharmonic curves. All take HSE06's electron–phonon coupling with the bands within 26 meV of the edge, uncorrected for the cell's charge, and a point charge's Sommerfeld factor at HSE06's harmonic mean mass. That analysis is by our own code. There is no spin–orbit coupling, dispersion term, vibrational entropy or narrowing of the gap by vibrations.", "lab_check": {"result": "This kind missed most of the marks that were set before it was compared with measurements. Only its levels passed. The figures are HSE06's, mostly for Si, Ge and GaN, and no gate oxide or silicon nitride was checked.", "levels": "Passed in HSE06 and DD-r²SCAN, and missed in the other two. 55 of 57 were found, and missed by 0.13 eV on average (10% of the gap), and by up to 0.67. DD-r²SCAN's missed by 0.13, HISS's by 0.18 and r²SCAN's by 0.28. Differences within a host missed by 0.14 eV, which is 90% of their mean size, though those over 0.2 eV had the right sign in 93% of pairs. The only three in oxides (Ga₂O₃ and ZnO) were all about 0.4 eV too shallow (34 to 71% of their depth). HSE06's gaps of GaN and AlN are 8% too narrow, and the other hybrids' 5 to 16% too wide. Oxides' gaps may be further off.", "relaxation_energies": "Missed. 20 were too large by 0.17 eV on average (53% of the measured mean), as an offset and not a factor, and the other hybrids' were larger still. In GaN about 0.07 eV of that comes from how the measured ones are defined. Changes within a host were good to 28%, and those over 0.1 eV had the right sign in 96% of pairs. Ten phonon energies were 37% too low, largely as they leave out the ions beyond the cell.", "light": "Missed. All 16 energies were too low, by 0.45 eV on average (17%; DD-r²SCAN's missed by 12% and HISS's by 11%) and by up to 1.3 in ZnO, though changes over 0.2 eV within a host all had the right sign. Ten widths in GaN were within 11% on average, but their order was unreliable.", "cross_sections": "Missed badly. 30 of 44 got a value. The 16 that release under three times their relaxation energy were off by a median factor of 10, and by up to 10⁵. The other 14 were off by a median factor of about 6,000, and by up to 10¹⁰ or more, nearly all too low, as were all 7 at attractive centres.", "barriers": "Missed. The cross-sections' own had a value for only 11, which missed by 0.02 eV on average, or as much as their size. Of the 16 classical barriers on the curves, 8 were under 0.1 eV, and the rest were 0.12 to 2.3 eV. So a high barrier or a small cross-section here doesn't show that the real capture is slow."}, "known_error": "A random sample, of 69 levels of 25 defects, was repeated in HSE06 in a cell about twice as large, at one k-point. In gaps over 2 eV the levels moved by 0.3% of the gap on average, the relaxation energies by 1.5% of their mean and the barriers by 5% of theirs. In narrower gaps those were 1.3%, 7% and 27%, the last mostly in a few cases. Cross-sections typically moved under twofold, but at worst by over 10⁵ (in Ge). By the later, fuller set of those repeats, about one in nine distances between the minima, and one in seven Huang–Rhys factors, moved by 10% or more. Searching 26 crossings in all coordinates changed their barriers by about 20% of their mean, and lowered 5 by over 0.1 eV. In a small cell, VASP's HSE06 repeated 172 sums of the two relaxation energies to 0.3% of their mean in the wider gaps, and to 0.5% in the narrower. In one more it ended in another electronic state, and was 55% higher. A barrier that rests on an extended curve is rough. Searching 61 defects again, with three times the random moves, found a lower state at 7 of their 183 stable charges (4%).", "definitions": "Q is the mass-weighted distance along the straight line from the higher charge's minimum (x = 0) to the lower's (x = 1). A charge's relaxation energy is its energy at the other's structure above its own minimum. Its phonon energy is from the cell's curvature along Q about that minimum, and its Huang–Rhys factor counts the phonons in its relaxation. A barrier on the curves is the least classical energy at which the two states meet, with the carrier at its band's edge. Tunnelling or a crossing off the line can make a real activation energy far lower, and a repulsive centre's field adds to it. Marcus's is (released − λ)²/4λ, for the mean relaxation energy λ, where the two are within twofold. A capture is inverted if it releases more than the final charge's relaxation energy. Light's energies are vertical ones, between the level and that band's edge. They're given where they lie in the gap and both charges keep the carrier on the defect, and don't show that it glows. A width is at half height, for a Gaussian. It takes one vibration along the line for all those in the cell, and so is narrower than they would give wherever soft and stiff ones both take part. A cross-section is for direct capture by many phonons alone, into one final structure, and is the coefficient over √(3kT/m), with the density-of-states mass. It leaves out capture through excited or hydrogen-like states, other vibrations, Auger capture and light, so a real one can be far larger. The carrier is taken to be in its band, though many oxides trap holes by themselves. A host's atom between the sites, with an empty site beside it, has sometimes just swung aside by about 1 Å, with its bonds whole. A small v is a vacancy.", "band_gap_eV": {"HSE06": 5.59, "DD-r²SCAN": 6.65, "HISS": 6.62, "r²SCAN": 4.91}, "level_above_valence_band_eV": {"HSE06": 1.5, "DD-r²SCAN": 2.09, "HISS": 2.02, "r²SCAN": 1.01}, "distance_between_the_minima_u½Å": {"HSE06": 1.87, "DD-r²SCAN": 1.9, "HISS": 1.97, "r²SCAN": 1.79}, "longest_move_of_an_atom_Å": {"HSE06": 0.2, "DD-r²SCAN": 0.21, "HISS": 0.21, "r²SCAN": 0.19}, "part_of_each_relaxation_energy_from_ions_beyond_the_cell_eV": 0.2, "states": [{"charge": 1, "net_spin_μB": 1, "structure_in_HSE06": "One C lies on a 4-fold site of N, with 4 Al at 1.85 to 1.99 Å. A 4-fold site of N is empty, 2.98 Å from the C.", "relaxation_energy_eV": {"HSE06": 0.79, "DD-r²SCAN": 0.86, "HISS": 0.91, "r²SCAN": 0.73}, "phonon_energy_meV": {"HSE06": 38, "DD-r²SCAN": 40, "HISS": 40, "r²SCAN": 38}, "Huang_Rhys_factor": {"HSE06": 17.0, "DD-r²SCAN": 18.0, "HISS": 19.0, "r²SCAN": 16.0}}, {"charge": 0, "net_spin_μB": 0, "structure_in_HSE06": "One C lies on a 4-fold site of N, with 4 Al at 1.86 to 1.95 Å. A 4-fold site of N is empty, 3.00 Å from the C.", "relaxation_energy_eV": {"HSE06": 0.98, "DD-r²SCAN": 1.03, "HISS": 1.09, "r²SCAN": 0.92}, "phonon_energy_meV": {"HSE06": 45, "DD-r²SCAN": 46, "HISS": 46, "r²SCAN": 45}, "Huang_Rhys_factor": {"HSE06": 19.0, "DD-r²SCAN": 20.0, "HISS": 21.0, "r²SCAN": 18.0}}], "electron_capture": {"reaction": "C_N–v_N(+1) + e⁻ → C_N–v_N(0)", "centre": "attractive", "energy_released_eV": {"HSE06": 4.1, "DD-r²SCAN": 4.56, "HISS": 4.59, "r²SCAN": 3.89}, "barrier_on_the_curves_eV": {"DD-r²SCAN": "over 2.5", "HISS": "over 2.5"}, "Marcus's_barrier_eV": {"HSE06": "over 2.5", "DD-r²SCAN": "over 2.5", "HISS": "over 2.5", "r²SCAN": "over 2.5"}, "emitted_light_eV": {"HSE06": 3.12, "DD-r²SCAN": 3.53, "HISS": 3.5, "r²SCAN": 2.97}, "its_width_at_0_K_eV": {"HSE06": 0.56, "DD-r²SCAN": 0.57, "HISS": 0.58, "r²SCAN": 0.55}, "absorbed_light_that_frees_the_carrier_eV": {"HSE06": 4.88, "DD-r²SCAN": 5.42, "HISS": 5.5, "r²SCAN": 4.63}, "doubts_on_the_cross_section": "In HSE06 the capture releases over three times its relaxation energy, where one vibration gives far too little, and other routes usually take over. An attractive centre often captures much faster through its hydrogen-like states.", "direct_multiphonon_cross_section_at_300_K_cm²": {"HSE06": "under 1e-24", "DD-r²SCAN": "under 1e-24", "HISS": "under 1e-24", "r²SCAN": "under 1e-24"}, "in_HSE06": {"coupling_eV_per_u½Å": 0.074, "coupling_taken_at": "C_N–v_N(0)", "Sommerfeld_factor_at_300_K": 11.0}}, "hole_capture": {"reaction": "C_N–v_N(0) + h⁺ → C_N–v_N(+1)", "centre": "neutral", "energy_released_eV": {"HSE06": 1.5, "DD-r²SCAN": 2.09, "HISS": 2.02, "r²SCAN": 1.01}, "barrier_rests_on_an_extended_curve_in": "DD-r²SCAN and HISS", "barrier_on_the_curves_eV": {"r²SCAN": 0.04}, "Marcus's_barrier_eV": {"HSE06": 0.11, "DD-r²SCAN": 0.35, "HISS": 0.26, "r²SCAN": 0.01}, "emitted_light_eV": {"HSE06": 0.71, "DD-r²SCAN": 1.23, "HISS": 1.12, "r²SCAN": 0.28}, "its_width_at_0_K_eV": {"HSE06": 0.47, "DD-r²SCAN": 0.48, "HISS": 0.48}, "absorbed_light_that_frees_the_carrier_eV": {"HSE06": 2.47, "DD-r²SCAN": 3.11, "HISS": 3.11, "r²SCAN": 1.93}, "direct_multiphonon_cross_section_at_300_K_cm²": {"HSE06": 3.7e-17, "DD-r²SCAN": 5.5e-20, "HISS": 2.9e-19, "r²SCAN": 1.2e-15}, "its_range_among_the_hybrids_in_decades": 2.8, "in_HSE06": {"coupling_eV_per_u½Å": 0.016, "coupling_taken_at": "C_N–v_N(+1)", "Sommerfeld_factor_at_300_K": 1.0, "coefficient_at_300_K_cm³_per_s": 3.5e-10, "cross_section_cm²": {"150 K": 3.8e-17, "450 K": 4.7e-17}, "its_activation_energy_near_300_K_eV": 0.01}}, "agreement_between_methods": {"the_level_lies": {"in the gap's lower half": "HSE06, DD-r²SCAN, HISS and r²SCAN"}, "the_lower_barrier_on_the_curves_is": {"the hole's": "HSE06, DD-r²SCAN, HISS and r²SCAN"}, "the_electron's_capture_is": {"inverted": "HSE06, DD-r²SCAN, HISS and r²SCAN"}, "the_hole's_capture_is": {"inverted": "HSE06, DD-r²SCAN, HISS and r²SCAN"}, "range_of_λ_among_the_hybrids_as_percent_of_its_mean": 13}, "atoms_in_HSE06": {"orbital_that_takes_the_carrier": "By Löwdin's projections at x = 0.5 and one k-point, which can make like atoms differ, it has 16% on Al6 (mostly p), 16% on C1 (mostly p), 16% on Al7 (mostly p), 11% on Al5 (mostly p) and 5% on Al1 (mostly p), and 3% on the half of the atoms that is furthest from the defect.", "bonds_and_near_distances_that_change_most_Å_from_+1_to_0": ["Al1–Al7 3.478 → 3.190", "Al7–Al6 3.413 → 3.129", "Al1–Al6 3.472 → 3.188", "Al4–C1 1.987 → 1.946", "Al7–N2 1.835 → 1.875", "Al6–N3 1.836 → 1.876", "Al7–N5 1.837 → 1.874", "N4–Al6 1.837 → 1.875", "Al6–N1 1.847 → 1.884"], "shortest_distances_between_a_vacancy's_neighbours_Å": ["Al–Al 3.41 → 3.13 (3.11 in the perfect crystal)", "Al–Al 3.42 → 3.16 (3.07 in the perfect crystal)", "Al–Al 3.42 → 3.17 (3.11 in the perfect crystal)", "Al–Al 3.43 → 3.18 (3.11 in the perfect crystal)", "Al–Al 3.47 → 3.19 (3.07 in the perfect crystal)", "Al–Al 3.48 → 3.19 (3.07 in the perfect crystal)"], "columns": "atom | place at x = 0, in Å from the defect's middle | move to x = 1, in Å | moments at x = 0 and 1, in μB | Bader charges likewise", "nearest_atoms": ["C1 | -0.78 0.45 -1.19 | 0.00 0.00 -0.04 | 0.09 0.00 | -3.01 -3.06", "Al1 | 0.82 -0.47 -1.05 | -0.01 0.01 0.20 | 0.07 0.00 | 2.32 2.28", "Al2 | -2.37 -0.48 -0.70 | 0.02 0.01 0.00 | 0.01 0.00 | 2.46 2.46", "Al3 | -0.77 2.29 -0.70 | 0.00 -0.02 0.00 | 0.01 0.00 | 2.46 2.46", "Al4 | -0.79 0.45 -3.17 | 0.01 -0.01 0.00 | 0.02 0.00 | 2.45 2.45", "Al5 | -0.94 0.54 1.71 | 0.12 -0.07 -0.01 | 0.13 0.00 | 2.24 2.16", "Al6 | 2.48 0.53 1.83 | -0.13 -0.09 -0.05 | 0.17 0.00 | 2.14 1.83", "Al7 | 0.78 -2.43 1.83 | 0.01 0.16 -0.05 | 0.16 0.00 | 2.17 1.90", "N1 | 2.33 0.45 3.67 | 0.00 0.00 0.00 | 0.03 0.00 | -2.49 -2.49", "N2 | -0.78 -3.13 1.18 | 0.01 0.01 0.01 | 0.02 0.00 | -2.48 -2.48", "N3 | 2.32 2.24 1.18 | 0.00 -0.02 0.01 | 0.02 0.00 | -2.48 -2.48", "N4 | 3.88 -0.46 1.18 | 0.00 0.00 0.01 | 0.02 0.00 | -2.49 -2.49", "N5 | 2.34 -3.14 1.18 | -0.01 0.01 0.01 | 0.02 0.00 | -2.49 -2.49"]}, "curves_in_HSE06": {"columns": "x | Q in u½Å | the cell's energy in eV above its own minimum, of C_N–v_N(+1) | of C_N–v_N(0). Brackets mark a point that the curve leaves out, as one charge's electrons are changing their state there or before it, and a dash one that wasn't obtained.", "points": ["-2.12 | -3.96 | 2.592 | 6.201", "-1.54 | -2.87 | 1.391 | 4.337", "-1.00 | -1.86 | 0.594 | 2.820", "-0.48 | -0.90 | 0.140 | 1.625", "0.00 | 0.00 | 0.000 | 0.777", "0.25 | 0.47 | 0.038 | 0.447", "0.50 | 0.93 | 0.151 | 0.203", "0.75 | 1.40 | 0.336 | 0.052", "1.00 | 1.87 | 0.585 | 0.000", "1.41 | 2.64 | 1.112 | 0.150", "1.82 | 3.40 | (1.734) | 0.614", "2.22 | 4.15 | – | 1.415", "2.63 | 4.91 | – | 2.617"]}, "host_crystal": {"primitive_cell_Å": ["3.1071 0.0000 0.0000", "-1.5536 2.6908 0.0000", "0.0000 0.0000 4.9789"], "supercell_matrix": [[-4, 0, 0], [1, -2, 2], [2, 5, 0]], "nearest_image_Å": 12.4, "means_over_directions_in_r²SCAN": {"optical_permittivity": 4.24, "static_permittivity": 8.23, "mean_longitudinal_optical_phonon_meV": 113}, "masses_of_one_band_and_valley_in_HSE06": {"electron": {"density_of_states": 0.3, "harmonic_mean": 0.3}, "hole": {"density_of_states": 1.6, "harmonic_mean": 0.64}}}, "run_times": ["HSE06 relaxation and search for lower electronic states in our DFT code, 3 runs (159 atoms): 16 to 23 s each on one H100.", "HSE06 in our DFT code: both charges' relaxations, the points of both curves, and the searches for lower electronic states (159 atoms): 102 s on one H100.", "HSE06 relaxation of the perfect supercell, and band edges in the primitive cell, in our DFT code (160 atoms): 16 s on one H200.", "HSE06 electron–phonon couplings with the band edges in our DFT code (159 atoms): 79 s on one H100.", "DD-r²SCAN in our DFT code: both charges' relaxations, the points of both curves, and the searches for lower electronic states (159 atoms): 143 s on one H100.", "DD-r²SCAN relaxation of the perfect supercell, and band edges in the primitive cell, in our DFT code (160 atoms): 17 s on one H200.", "HISS in our DFT code: both charges' relaxations, the points of both curves, and the searches for lower electronic states (159 atoms): 206 s on one H100.", "HISS relaxation of the perfect supercell, and band edges in the primitive cell, in our DFT code (160 atoms): 34 s on one H200.", "r²SCAN in our DFT code: both charges' relaxations, the points of both curves, and the searches for lower electronic states (159 atoms): 384 s on 32 vCPUs (Intel Xeon 6975P-C).", "r²SCAN relaxation of the perfect supercell, and band edges in the primitive cell, in our DFT code (160 atoms): 12 s on one H200."]}